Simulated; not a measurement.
{"formula": "Pb15TiO17", "space_group": "Pmm2", "property": "Raman spectrum", "method": {"name": "harmonic modes at Γ, from force constants by displacements in r²SCAN+rVV10, and Born charges and Raman tensors by perturbation theory in r²SCAN, with Placzek's formula for a powder's areas at 532 nm and 300 K, off resonance", "program": "The DFT code, with our own scripts for the modes, their symmetries and their areas", "known_error": "In our tests on 40 insulators, half of 110 measured Raman lines were met within 1.4%, and nine in ten within 7%; the line of largest area was the one that is measured strongest in 8 of 10 crystals (whose spectra we took from memory), and no efficiency was set against a measured one."}, "notes": ["Strongest means of largest area. Widths aren't calculated, and a narrow line may stand taller.", "Only a few kinds of bond are examined in naming a mode's motion, so it may also stretch others.", "But for a few atoms, the crystal's cell is nearly 8 copies of a smaller one.", "The smaller cell's bands and phonon branches are folded into this one's zone, so a gap may be direct, or a state or mode lie at Γ, only by that folding.", "The vibrations are calculated without spin–orbit coupling, which can shift them with such heavy atoms.", "Stability away from Γ wasn't calculated.", "The remaining notes are on the crystal's structure and ground state.", "The gap in r²SCAN+rVV10 is typically 20 to 30% too narrow, by our tests."], "caution": "Some of these results are doubtful; see the notes after them.", "structure": {"cell": {"a": 3.824, "b": 32.884, "c": 4.895}, "sites": [["Pb", "1a", 0, 0, 0], ["Pb", "2g", 0, 0.1264, 0], ["Pb", "2g", 0, 0.2527, 1], ["Pb", "2g", 0, 0.3792, 0.9961], ["Pb", "2h", 0.5, 0.0632, 0.5201], ["Pb", "2h", 0.5, 0.1896, 0.5202], ["Pb", "2h", 0.5, 0.3159, 0.52], ["Pb", "2h", 0.5, 0.4425, 0.4988], ["Ti", "1b", 0, 0.5, 0.9132], ["O", "1b", 0, 0.5, 0.2666], ["O", "1c", 0.5, 0, 0.7419], ["O", "1d", 0.5, 0.5, 0.7923], ["O", "2g", 0, 0.0632, 0.7782], ["O", "2g", 0, 0.1895, 0.7782], ["O", "2g", 0, 0.3159, 0.7779], ["O", "2g", 0, 0.444, 0.7815], ["O", "2h", 0.5, 0.1264, 0.742], ["O", "2h", 0.5, 0.2528, 0.742], ["O", "2h", 0.5, 0.379, 0.74]], "relaxed_in": "r²SCAN+rVV10", "starting_structure": "a calculated one from the Materials Project"}, "values": {"lines_allowed_by_symmetry": 96, "strongest_line_cm-1": 149, "strongest_line_percent_of_area": 44, "strongest_line_efficiency_1e-9_per_cm_per_sr": 1100, "total_efficiency_1e-9_per_cm_per_sr": 2600, "lines": [{"frequency_cm-1": 17, "symmetry": "A1", "area_percent_of_strongest": null, "kinetic_energy_and_motion": "Pb 89%"}, {"frequency_cm-1": 17, "symmetry": "B2", "area_percent_of_strongest": null, "kinetic_energy_and_motion": "Pb 93%"}, {"frequency_cm-1": 25, "symmetry": "A2", "area_percent_of_strongest": null, "kinetic_energy_and_motion": "Pb 94%"}, {"frequency_cm-1": 26, "symmetry": "B1", "area_percent_of_strongest": null, "kinetic_energy_and_motion": "Pb 90%"}, {"frequency_cm-1": 30, "symmetry": "B2", "area_percent_of_strongest": null, "kinetic_energy_and_motion": "Pb 90%"}, {"frequency_cm-1": 30, "symmetry": "A1", "area_percent_of_strongest": null, "kinetic_energy_and_motion": "Pb 93%"}, {"frequency_cm-1": 34, "symmetry": "A1", "area_percent_of_strongest": null, "kinetic_energy_and_motion": "Pb 89%"}, {"frequency_cm-1": 34, "symmetry": "B2", "area_percent_of_strongest": null, "kinetic_energy_and_motion": "Pb 93%"}, {"frequency_cm-1": 46, "symmetry": "A2", "area_percent_of_strongest": null, "kinetic_energy_and_motion": "Pb 96%"}, {"frequency_cm-1": 46, "symmetry": "B1", "area_percent_of_strongest": null, "kinetic_energy_and_motion": "Pb 93%"}, {"frequency_cm-1": 50, "symmetry": "B2", "area_percent_of_strongest": null, "kinetic_energy_and_motion": "Pb 94%"}, {"frequency_cm-1": 51, "symmetry": "A1", "area_percent_of_strongest": "<1", "kinetic_energy_and_motion": "Pb 91%"}, {"frequency_cm-1": 54, "symmetry": "B2", "area_percent_of_strongest": "<1", "kinetic_energy_and_motion": "Pb 91%"}, {"frequency_cm-1": 55, "symmetry": "A1", "area_percent_of_strongest": "<1", "kinetic_energy_and_motion": "Pb 94%"}, {"frequency_cm-1": 60, "symmetry": "A2", "area_percent_of_strongest": "<1", "kinetic_energy_and_motion": "Pb 98%"}, {"frequency_cm-1": 61, "symmetry": "B1", "area_percent_of_strongest": "<1", "kinetic_energy_and_motion": "Pb 96%"}, {"frequency_cm-1": 63, "symmetry": "B2", "area_percent_of_strongest": "<1", "kinetic_energy_and_motion": "Pb 94%"}, {"frequency_cm-1": 63, "symmetry": "A1", "area_percent_of_strongest": "<1", "kinetic_energy_and_motion": "Pb 93%"}, {"frequency_cm-1": 69, "symmetry": "B2", "area_percent_of_strongest": "<1", "kinetic_energy_and_motion": "Pb 88%"}, {"frequency_cm-1": 69, "symmetry": "A2", "area_percent_of_strongest": "<1", "kinetic_energy_and_motion": "Pb 99%"}, {"frequency_cm-1": 71, "symmetry": "B1", "area_percent_of_strongest": "<1", "kinetic_energy_and_motion": "Pb 98%"}, {"frequency_cm-1": 76, "symmetry": "A2", "area_percent_of_strongest": "<1", "kinetic_energy_and_motion": "Pb 99%"}, {"frequency_cm-1": 77, "symmetry": "A1", "area_percent_of_strongest": "<1", "kinetic_energy_and_motion": "Pb 86%"}, {"frequency_cm-1": 79, "symmetry": "B1", "area_percent_of_strongest": "<1", "kinetic_energy_and_motion": "Pb 99%"}, {"frequency_cm-1": 82, "symmetry": "A2", "area_percent_of_strongest": "<1", "kinetic_energy_and_motion": "Pb 99%"}, {"frequency_cm-1": 84, "symmetry": "B1", "area_percent_of_strongest": "<1", "kinetic_energy_and_motion": "Pb 99%"}, {"frequency_cm-1": 85, "symmetry": "A2", "area_percent_of_strongest": "<1", "kinetic_energy_and_motion": "Pb 99%"}, {"frequency_cm-1": 86, "symmetry": "B2", "area_percent_of_strongest": 11, "kinetic_energy_and_motion": "Pb 98%"}, {"frequency_cm-1": 86, "symmetry": "B1", "area_percent_of_strongest": 9, "kinetic_energy_and_motion": "Pb 99%"}, {"frequency_cm-1": 92, "symmetry": "A1", "area_percent_of_strongest": "<1", "kinetic_energy_and_motion": "Pb 100%"}, {"frequency_cm-1": 92, "symmetry": "B2", "area_percent_of_strongest": 1, "kinetic_energy_and_motion": "Pb 97%"}, {"frequency_cm-1": 104, "symmetry": "A1", "area_percent_of_strongest": "<1", "kinetic_energy_and_motion": "Pb 100%"}, {"frequency_cm-1": 107, "symmetry": "B2", "area_percent_of_strongest": "<1", "kinetic_energy_and_motion": "Pb 98%"}, {"frequency_cm-1": 118, "symmetry": "A1", "area_percent_of_strongest": "<1", "kinetic_energy_and_motion": "Pb 99%"}, {"frequency_cm-1": 122, "symmetry": "B1", "area_percent_of_strongest": "<1", "kinetic_energy_and_motion": "Ti 44%, O 41%"}, {"frequency_cm-1": 122, "symmetry": "B2", "area_percent_of_strongest": "<1", "kinetic_energy_and_motion": "Pb 98%"}, {"frequency_cm-1": 129, "symmetry": "A1", "area_percent_of_strongest": 1, "kinetic_energy_and_motion": "Pb 99%"}, {"frequency_cm-1": 134, "symmetry": "B2", "area_percent_of_strongest": "<1", "kinetic_energy_and_motion": "Pb 98%"}, {"frequency_cm-1": 139, "symmetry": "A1", "area_percent_of_strongest": 3, "kinetic_energy_and_motion": "Pb 99%"}, {"frequency_cm-1": 142, "symmetry": "B2", "area_percent_of_strongest": "<1", "kinetic_energy_and_motion": "Pb 98%"}, {"frequency_cm-1": 146, "symmetry": "A1", "area_percent_of_strongest": 10, "kinetic_energy_and_motion": "Pb 99%"}, {"frequency_cm-1": 148, "symmetry": "B2", "area_percent_of_strongest": "<1", "kinetic_energy_and_motion": "Pb 99%"}, {"frequency_cm-1": 149, "symmetry": "A1", "area_percent_of_strongest": 100, "kinetic_energy_and_motion": "Pb 99%"}, {"frequency_cm-1": 178, "symmetry": "B2", "area_percent_of_strongest": "<1", "kinetic_energy_and_motion": "O 53%, Pb 26%, Ti 21%"}, {"frequency_cm-1": 204, "symmetry": "A1", "area_percent_of_strongest": 19, "kinetic_energy_and_motion": "Ti 36%, O 34%, Pb 29%"}, {"frequency_cm-1": 240, "symmetry": "B2", "area_percent_of_strongest": "<1", "kinetic_energy_and_motion": "O 96%"}, {"frequency_cm-1": 249, "symmetry": "B1", "area_percent_of_strongest": 2, "kinetic_energy_and_motion": "O 75%, Ti 25%"}, {"frequency_cm-1": 272, "symmetry": "B1", "area_percent_of_strongest": "<1", "kinetic_energy_and_motion": "O 87%"}, {"frequency_cm-1": 276, "symmetry": "B2", "area_percent_of_strongest": "<1", "kinetic_energy_and_motion": "O 65%, Ti 31%"}, {"frequency_cm-1": 281, "symmetry": "B1", "area_percent_of_strongest": "<1", "kinetic_energy_and_motion": "O 88%"}, {"frequency_cm-1": 283, "symmetry": "A2", "area_percent_of_strongest": "<1", "kinetic_energy_and_motion": "O 94%"}, {"frequency_cm-1": 298, "symmetry": "A1", "area_percent_of_strongest": 8, "kinetic_energy_and_motion": "O 98%"}, {"frequency_cm-1": 304, "symmetry": "B1", "area_percent_of_strongest": "<1", "kinetic_energy_and_motion": "O 94%"}, {"frequency_cm-1": 308, "symmetry": "A2", "area_percent_of_strongest": "<1", "kinetic_energy_and_motion": "O 96%"}, {"frequency_cm-1": 327, "symmetry": "B2", "area_percent_of_strongest": "<1", "kinetic_energy_and_motion": "O 95%"}, {"frequency_cm-1": 332, "symmetry": "B1", "area_percent_of_strongest": "<1", "kinetic_energy_and_motion": "O 97%"}, {"frequency_cm-1": 339, "symmetry": "A1", "area_percent_of_strongest": "<1", "kinetic_energy_and_motion": "O 97%"}, {"frequency_cm-1": 339, "symmetry": "B2", "area_percent_of_strongest": "<1", "kinetic_energy_and_motion": "O 97%"}, {"frequency_cm-1": 339, "symmetry": "A2", "area_percent_of_strongest": "<1", "kinetic_energy_and_motion": "O 98%"}, {"frequency_cm-1": 343, "symmetry": "A1", "area_percent_of_strongest": "<1", "kinetic_energy_and_motion": "O 97%"}, {"frequency_cm-1": 343, "symmetry": "B2", "area_percent_of_strongest": "<1", "kinetic_energy_and_motion": "O 98%"}, {"frequency_cm-1": 348, "symmetry": "A1", "area_percent_of_strongest": 1, "kinetic_energy_and_motion": "O 98%"}, {"frequency_cm-1": 350, "symmetry": "B2", "area_percent_of_strongest": "<1", "kinetic_energy_and_motion": "O 98%"}, {"frequency_cm-1": 354, "symmetry": "A1", "area_percent_of_strongest": 26, "kinetic_energy_and_motion": "O 99%"}, {"frequency_cm-1": 355, "symmetry": "B2", "area_percent_of_strongest": "<1", "kinetic_energy_and_motion": "O 96%"}, {"frequency_cm-1": 358, "symmetry": "A1", "area_percent_of_strongest": 4, "kinetic_energy_and_motion": "O 95%"}, {"frequency_cm-1": 362, "symmetry": "B1", "area_percent_of_strongest": "<1", "kinetic_energy_and_motion": "O 98%"}, {"frequency_cm-1": 364, "symmetry": "A2", "area_percent_of_strongest": "<1", "kinetic_energy_and_motion": "O 99%"}, {"frequency_cm-1": 372, "symmetry": "B2", "area_percent_of_strongest": "<1", "kinetic_energy_and_motion": "O 94%"}, {"frequency_cm-1": 376, "symmetry": "A1", "area_percent_of_strongest": "<1", "kinetic_energy_and_motion": "O 94%"}, {"frequency_cm-1": 381, "symmetry": "A2", "area_percent_of_strongest": "<1", "kinetic_energy_and_motion": "O 99%"}, {"frequency_cm-1": 386, "symmetry": "B1", "area_percent_of_strongest": "<1", "kinetic_energy_and_motion": "O 99%"}, {"frequency_cm-1": 389, "symmetry": "B2", "area_percent_of_strongest": "<1", "kinetic_energy_and_motion": "O 94%"}, {"frequency_cm-1": 394, "symmetry": "A1", "area_percent_of_strongest": "<1", "kinetic_energy_and_motion": "O 93%"}, {"frequency_cm-1": 397, "symmetry": "A2", "area_percent_of_strongest": "<1", "kinetic_energy_and_motion": "O 99%"}, {"frequency_cm-1": 403, "symmetry": "B1", "area_percent_of_strongest": "<1", "kinetic_energy_and_motion": "O 99%"}, {"frequency_cm-1": 407, "symmetry": "A1", "area_percent_of_strongest": "<1", "kinetic_energy_and_motion": "O 87%"}, {"frequency_cm-1": 408, "symmetry": "A2", "area_percent_of_strongest": "<1", "kinetic_energy_and_motion": "O 99%"}, {"frequency_cm-1": 410, "symmetry": "B1", "area_percent_of_strongest": "<1", "kinetic_energy_and_motion": "O 99%"}, {"frequency_cm-1": 413, "symmetry": "A1", "area_percent_of_strongest": "<1", "kinetic_energy_and_motion": "O 95%"}, {"frequency_cm-1": 413, "symmetry": "B2", "area_percent_of_strongest": 2, "kinetic_energy_and_motion": "O 98%"}, {"frequency_cm-1": 420, "symmetry": "B2", "area_percent_of_strongest": 1, "kinetic_energy_and_motion": "O 99%"}, {"frequency_cm-1": 420, "symmetry": "A1", "area_percent_of_strongest": "<1", "kinetic_energy_and_motion": "O 98%"}, {"frequency_cm-1": 420, "symmetry": "B2", "area_percent_of_strongest": "<1", "kinetic_energy_and_motion": "O 98%"}, {"frequency_cm-1": 421, "symmetry": "A1", "area_percent_of_strongest": "<1", "kinetic_energy_and_motion": "O 98%"}, {"frequency_cm-1": 423, "symmetry": "B2", "area_percent_of_strongest": "<1", "kinetic_energy_and_motion": "O 97%"}, {"frequency_cm-1": 426, "symmetry": "A1", "area_percent_of_strongest": "<1", "kinetic_energy_and_motion": "O 96%"}, {"frequency_cm-1": 429, "symmetry": "B2", "area_percent_of_strongest": "<1", "kinetic_energy_and_motion": "O 95%"}, {"frequency_cm-1": 433, "symmetry": "A1", "area_percent_of_strongest": "<1", "kinetic_energy_and_motion": "O 95%"}, {"frequency_cm-1": 436, "symmetry": "B2", "area_percent_of_strongest": "<1", "kinetic_energy_and_motion": "O 94%"}, {"frequency_cm-1": 437, "symmetry": "A1", "area_percent_of_strongest": "<1", "kinetic_energy_and_motion": "O 93%"}, {"frequency_cm-1": 455, "symmetry": "B2", "area_percent_of_strongest": "<1", "kinetic_energy_and_motion": "O 95%"}, {"frequency_cm-1": 542, "symmetry": "B1", "area_percent_of_strongest": 4, "kinetic_energy_and_motion": "O 95%; stretches Ti–O"}, {"frequency_cm-1": 573, "symmetry": "A1", "area_percent_of_strongest": 1, "kinetic_energy_and_motion": "O 89%; stretches Ti–O"}, {"frequency_cm-1": 604, "symmetry": "B2", "area_percent_of_strongest": 1, "kinetic_energy_and_motion": "O 69%, Ti 30%; stretches Ti–O"}, {"frequency_cm-1": 778, "symmetry": "A1", "area_percent_of_strongest": 11, "kinetic_energy_and_motion": "O 76%, Ti 24%; stretches Ti–O"}], "optical_modes_by_where_symmetry_allows_them": {"Raman": "14A2", "Raman and infrared": "32A1 + 18B1 + 32B2"}, "mean_electronic_permittivity": 6.09}, "ground_state": {"method": "r²SCAN+rVV10", "program": "dft", "energy_above_hull_meV_per_atom": 5, "magnetic_order": "none"}, "notes_on_the_results": {"notes": ["Its lines under 50 cm⁻¹ aren't counted among the strongest, in the shares or in the efficiencies. They lie close to the laser's own line, and their areas go nearly as the inverse square of an unsure frequency. As calculated, and in percent of the strongest line above 50 cm⁻¹, those areas are under 1 at 17, under 1 at 17, under 1 at 25, under 1 at 26, under 1 at 30, under 1 at 30, under 1 at 34, under 1 at 34, under 1 at 46, under 1 at 46 and under 1 at 50 cm⁻¹.", "In the vibration at 149 cm⁻¹, with the largest move of an atom taken as 0.1 Å, the first-order changes of length include 0.00 to +0.06 Å for Pb–O (2.29 to 2.40 Å long, and changing most at 2.34).", "For the three strongest lines above 50 cm⁻¹, the sites with at least 15% of the kinetic energy are: Pb5 (26%), Pb2 (23%) and Pb6 (17%) in the A1 line at 149 cm⁻¹; O8 (31%) and O4 (29%) in the A1 line at 354 cm⁻¹; Ti (36%), Pb8 (29%) and O1 (17%) in the A1 line at 204 cm⁻¹. An element's sites are numbered in the structure's order.", "With a least direct gap of only 2.47 eV in r²SCAN+rVV10, the Raman strengths are rough, and in our test a gap of 1.2 eV gave ZnO the wrong strongest line. They grow fast as a gap narrows, so any error in the gap shows in them, and a laser of 2.33 eV that is near the real gap, or above it, gives other strengths, by resonance.", "The lowest frequency is too near zero to tell whether the crystal would distort, since for such a vibration a real one under 20 cm⁻¹ can't be told from an imaginary one.", "Polar modes are given at their transverse frequencies, with only the Raman area that is scattered within about 15 cm⁻¹ of those. Their longitudinal and oblique waves scatter at other frequencies, up to 791 cm⁻¹, and are left out of the lines, the total and the shares."]}, "run_times": {"this_property": ["r²SCAN+rVV10 finite-difference Γ-point phonons with their ground state (33 atoms, 36 k-points): 18 min on 16 vCPUs (AMD EPYC).", "r²SCAN DFPT permittivity and Born charges with their ground state (33 atoms, 36 k-points, further k-points of its own for the field's response): 2.2 min on 16 vCPUs (AMD EPYC).", "r²SCAN DFPT Raman tensors and χ⁽²⁾ with their ground state (33 atoms, 30 k-points, further k-points of its own for the field's response): 9.6 min on 16 vCPUs (AMD EPYC).", "Together these used 8.0 vCPU-hours."]}}